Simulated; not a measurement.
{"series": "Core levels after adsorption of SiF4 on monoclinic ZrO₂(-111)", "what_changes": "how the surface is ended", "about": "These values are gathered from the members' own records, and the series may have further members that aren't given here. A pair of members is compared in the methods that have both. The methods disagree on it if two put it in opposite orders, each by more than any stated margin, and it's otherwise too close to tell if one is within that margin. Signs are counted likewise. A percentage is null where the mean size is within the margin. Agreement between methods doesn't show that they're right.", "quantities": [{"quantity": "Si 2p3/2 binding energy from the clean face's vacuum level, in eV", "methods_and_checks": ["Plane-wave PAW DFT in VASP 6.6.1, as the difference of total energies with and without a core hole, corrected on a surface for the hole's periodic images. Each functional takes the same structure, which r²SCAN+rVV10 in our DFT code relaxed, mostly from a learned potential's proposal. Each element's binding energies are tied to one measured line, so the functionals' agreement on their size shows little, and it's their changes between members that test them. The runs have a frozen core, and on our test molecules r²SCAN's 2p shifts of Al, Si, P and S were on average 6 to 7% larger than all-electron PySCF's, by up to 0.6 eV, and some metals' were off by as large a share or more. A small shift whose initial- and final-state parts nearly cancel can be off by a larger one. A member with unlike atoms of an element gives the sort that its note names. Unless the quantity names an element, that atom can be of another element from one member to the next, as the one that binds comes first. Outside metals each face has its own zero, its vacuum level, so a change of binding energy between faces includes that of their potentials, and spectra wouldn't show it as it stands. Members can differ in their site and coverage, and their own records have the known errors."], "members": [{"member": "bare monoclinic ZrO₂(-111)", "note": "2p3/2 of Si in SiF4, bonded to 4 F, and to O of the surface; its sort is unchecked against measurements", "r²SCAN": 108.69, "HSE06": 108.77, "PBEsol": 108.38}, {"member": "hydroxylated monoclinic ZrO₂(-111), with 4.5 bridging OH per nm²", "note": "2p3/2 of Si in SiF4, bonded to 4 F, and to 2 O of the surface; its sort is unchecked against measurements", "r²SCAN": 107.96, "HSE06": 108.01, "PBEsol": 107.65}], "agreement": {"margin": 0.1, "all methods": {"on_each_member's_sign": {"agree": 2, "disagree": 0}, "on_each_pair's_order": {"agree": 1, "disagree": 0}}, "HSE06 against r²SCAN": {"on_each_member's_sign": {"agree": 2, "disagree": 0}, "on_each_pair's_order": {"agree": 1, "disagree": 0}, "mean_difference": 0.065, "mean_absolute_difference_as_percent_of_the_mean_size": 0.1, "mean_absolute_difference_in_changes_between_members_as_percent_of_their_mean_size": 4.1}, "PBEsol against r²SCAN": {"on_each_member's_sign": {"agree": 2, "disagree": 0}, "on_each_pair's_order": {"agree": 1, "disagree": 0}, "mean_difference": -0.31, "mean_absolute_difference_as_percent_of_the_mean_size": 0.3, "mean_absolute_difference_in_changes_between_members_as_percent_of_their_mean_size": 0.0}}}, {"quantity": "shift from free SiF4's Si bonded to 4 F, in eV", "methods_and_checks": ["Plane-wave PAW DFT in VASP 6.6.1, as the difference of total energies with and without a core hole, corrected on a surface for the hole's periodic images. Each functional takes the same structure, which r²SCAN+rVV10 in our DFT code relaxed, mostly from a learned potential's proposal. Each element's binding energies are tied to one measured line, so the functionals' agreement on their size shows little, and it's their changes between members that test them. The runs have a frozen core, and on our test molecules r²SCAN's 2p shifts of Al, Si, P and S were on average 6 to 7% larger than all-electron PySCF's, by up to 0.6 eV, and some metals' were off by as large a share or more. A small shift whose initial- and final-state parts nearly cancel can be off by a larger one. A member with unlike atoms of an element gives the sort that its note names. Unless the quantity names an element, that atom can be of another element from one member to the next, as the one that binds comes first. Outside metals each face has its own zero, its vacuum level, so a change of binding energy between faces includes that of their potentials, and spectra wouldn't show it as it stands. Members can differ in their site and coverage, and their own records have the known errors."], "members": [{"member": "bare monoclinic ZrO₂(-111)", "note": "2p3/2 of Si in SiF4, bonded to 4 F, and to O of the surface; counted from free SiF4's Si bonded to 4 F; its sort is unchecked against measurements", "r²SCAN": -3.19, "HSE06": -3.2, "PBEsol": -3.21}, {"member": "hydroxylated monoclinic ZrO₂(-111), with 4.5 bridging OH per nm²", "note": "2p3/2 of Si in SiF4, bonded to 4 F, and to 2 O of the surface; counted from free SiF4's Si bonded to 4 F; its sort is unchecked against measurements", "r²SCAN": -3.91, "HSE06": -3.96, "PBEsol": -3.94}], "agreement": {"margin": 0.1, "all methods": {"on_each_member's_sign": {"agree": 2, "disagree": 0}, "on_each_pair's_order": {"agree": 1, "disagree": 0}}, "HSE06 against r²SCAN": {"on_each_member's_sign": {"agree": 2, "disagree": 0}, "on_each_pair's_order": {"agree": 1, "disagree": 0}, "mean_difference": -0.03, "mean_absolute_difference_as_percent_of_the_mean_size": 0.8, "mean_absolute_difference_in_changes_between_members_as_percent_of_their_mean_size": 5.6}, "PBEsol against r²SCAN": {"on_each_member's_sign": {"agree": 2, "disagree": 0}, "on_each_pair's_order": {"agree": 1, "disagree": 0}, "mean_difference": -0.025, "mean_absolute_difference_as_percent_of_the_mean_size": 0.7, "mean_absolute_difference_in_changes_between_members_as_percent_of_their_mean_size": 1.4}}}, {"quantity": "F 1s binding energy from the clean face's vacuum level, in eV", "methods_and_checks": ["Plane-wave PAW DFT in VASP 6.6.1, as the difference of total energies with and without a core hole, corrected on a surface for the hole's periodic images. Each functional takes the same structure, which r²SCAN+rVV10 in our DFT code relaxed, mostly from a learned potential's proposal. Each element's binding energies are tied to one measured line, so the functionals' agreement on their size shows little, and it's their changes between members that test them. The runs have a frozen core, and on our test molecules r²SCAN's 2p shifts of Al, Si, P and S were on average 6 to 7% larger than all-electron PySCF's, by up to 0.6 eV, and some metals' were off by as large a share or more. A small shift whose initial- and final-state parts nearly cancel can be off by a larger one. A member with unlike atoms of an element gives the sort that its note names. Unless the quantity names an element, that atom can be of another element from one member to the next, as the one that binds comes first. Outside metals each face has its own zero, its vacuum level, so a change of binding energy between faces includes that of their potentials, and spectra wouldn't show it as it stands. Members can differ in their site and coverage, and their own records have the known errors."], "members": [{"member": "bare monoclinic ZrO₂(-111)", "note": "1s of F in SiF4, bonded to Si, and to Zr of the surface; the mean of 1 at 690.55 and 1 at 691.84 in r²SCAN; its sort is unchecked against measurements", "r²SCAN": 691.2, "HSE06": 691.15, "PBEsol": 691.14}, {"member": "hydroxylated monoclinic ZrO₂(-111), with 4.5 bridging OH per nm²", "note": "1s of F in SiF4, bonded to Si, and to Zr of the surface; its sort is unchecked against measurements", "r²SCAN": 690.16, "HSE06": 690.09, "PBEsol": 690.13}], "agreement": {"margin": 0.1, "all methods": {"on_each_member's_sign": {"agree": 2, "disagree": 0}, "on_each_pair's_order": {"agree": 1, "disagree": 0}}, "HSE06 against r²SCAN": {"on_each_member's_sign": {"agree": 2, "disagree": 0}, "on_each_pair's_order": {"agree": 1, "disagree": 0}, "mean_difference": -0.06, "mean_absolute_difference_as_percent_of_the_mean_size": 0.0, "mean_absolute_difference_in_changes_between_members_as_percent_of_their_mean_size": 1.9}, "PBEsol against r²SCAN": {"on_each_member's_sign": {"agree": 2, "disagree": 0}, "on_each_pair's_order": {"agree": 1, "disagree": 0}, "mean_difference": -0.045, "mean_absolute_difference_as_percent_of_the_mean_size": 0.0, "mean_absolute_difference_in_changes_between_members_as_percent_of_their_mean_size": 2.9}}}, {"quantity": "shift from free SiF4's F bonded to Si, in eV", "methods_and_checks": ["Plane-wave PAW DFT in VASP 6.6.1, as the difference of total energies with and without a core hole, corrected on a surface for the hole's periodic images. Each functional takes the same structure, which r²SCAN+rVV10 in our DFT code relaxed, mostly from a learned potential's proposal. Each element's binding energies are tied to one measured line, so the functionals' agreement on their size shows little, and it's their changes between members that test them. The runs have a frozen core, and on our test molecules r²SCAN's 2p shifts of Al, Si, P and S were on average 6 to 7% larger than all-electron PySCF's, by up to 0.6 eV, and some metals' were off by as large a share or more. A small shift whose initial- and final-state parts nearly cancel can be off by a larger one. A member with unlike atoms of an element gives the sort that its note names. Unless the quantity names an element, that atom can be of another element from one member to the next, as the one that binds comes first. Outside metals each face has its own zero, its vacuum level, so a change of binding energy between faces includes that of their potentials, and spectra wouldn't show it as it stands. Members can differ in their site and coverage, and their own records have the known errors."], "members": [{"member": "bare monoclinic ZrO₂(-111)", "note": "1s of F in SiF4, bonded to Si, and to Zr of the surface; the mean of 1 at -4.02 and 1 at -2.73 in r²SCAN; counted from free SiF4's F bonded to Si; its sort is unchecked against measurements", "r²SCAN": -3.37, "HSE06": -3.4, "PBEsol": -3.39}, {"member": "hydroxylated monoclinic ZrO₂(-111), with 4.5 bridging OH per nm²", "note": "1s of F in SiF4, bonded to Si, and to Zr of the surface; counted from free SiF4's F bonded to Si; its sort is unchecked against measurements", "r²SCAN": -4.41, "HSE06": -4.46, "PBEsol": -4.4}], "agreement": {"margin": 0.1, "all methods": {"on_each_member's_sign": {"agree": 2, "disagree": 0}, "on_each_pair's_order": {"agree": 1, "disagree": 0}}, "HSE06 against r²SCAN": {"on_each_member's_sign": {"agree": 2, "disagree": 0}, "on_each_pair's_order": {"agree": 1, "disagree": 0}, "mean_difference": -0.04, "mean_absolute_difference_as_percent_of_the_mean_size": 1.0, "mean_absolute_difference_in_changes_between_members_as_percent_of_their_mean_size": 1.9}, "PBEsol against r²SCAN": {"on_each_member's_sign": {"agree": 2, "disagree": 0}, "on_each_pair's_order": {"agree": 1, "disagree": 0}, "mean_difference": -0.005, "mean_absolute_difference_as_percent_of_the_mean_size": 0.4, "mean_absolute_difference_in_changes_between_members_as_percent_of_their_mean_size": 2.9}}}, {"quantity": "shift from the substrate's own line, of a surface atom that the species has changed, in eV", "methods_and_checks": ["Plane-wave PAW DFT in VASP 6.6.1, as the difference of total energies with and without a core hole, corrected on a surface for the hole's periodic images. Each functional takes the same structure, which r²SCAN+rVV10 in our DFT code relaxed, mostly from a learned potential's proposal. Each element's binding energies are tied to one measured line, so the functionals' agreement on their size shows little, and it's their changes between members that test them. The runs have a frozen core, and on our test molecules r²SCAN's 2p shifts of Al, Si, P and S were on average 6 to 7% larger than all-electron PySCF's, by up to 0.6 eV, and some metals' were off by as large a share or more. A small shift whose initial- and final-state parts nearly cancel can be off by a larger one. A member with unlike atoms of an element gives the sort that its note names. Unless the quantity names an element, that atom can be of another element from one member to the next, as the one that binds comes first. Outside metals each face has its own zero, its vacuum level, so a change of binding energy between faces includes that of their potentials, and spectra wouldn't show it as it stands. Members can differ in their site and coverage, and their own records have the known errors."], "members": [{"member": "bare monoclinic ZrO₂(-111)", "note": "3d5/2 of surface Zr bonded to 6 O, and to F of the species; its sort is unchecked against measurements", "r²SCAN": 0.18, "HSE06": 0.2, "PBEsol": 0.17}, {"member": "hydroxylated monoclinic ZrO₂(-111), with 4.5 bridging OH per nm²", "note": "3d5/2 of surface Zr bonded to 6 O, and to F of the species; its sort is unchecked against measurements", "r²SCAN": 0.2, "HSE06": 0.21, "PBEsol": 0.2}], "agreement": {"margin": 0.1, "all methods": {"on_each_member's_sign": {"agree": 2, "disagree": 0}, "on_each_pair's_order": {"agree": 0, "disagree": 0, "too_close_to_tell": 1}}, "HSE06 against r²SCAN": {"on_each_member's_sign": {"agree": 2, "disagree": 0}, "on_each_pair's_order": {"agree": 0, "disagree": 0, "too_close_to_tell": 1}, "mean_difference": 0.015, "mean_absolute_difference_as_percent_of_the_mean_size": 7.9, "mean_absolute_difference_in_changes_between_members_as_percent_of_their_mean_size": null}, "PBEsol against r²SCAN": {"on_each_member's_sign": {"agree": 2, "disagree": 0}, "on_each_pair's_order": {"agree": 0, "disagree": 0, "too_close_to_tell": 1}, "mean_difference": -0.005, "mean_absolute_difference_as_percent_of_the_mean_size": 2.6, "mean_absolute_difference_in_changes_between_members_as_percent_of_their_mean_size": null}}}]}